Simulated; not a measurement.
{"formula": "HfTi2Pd", "space_group": "P4mm", "property": "electric field gradients and quadrupole couplings", "method": {"name": "r²SCAN", "program": "our DFT code", "known_error": "In our tests on 74 crystals, 83 quadrupole couplings of various elements lay typically 10% from the measured ones, and within 25% four times in five, though small ones can be far off."}, "notes": ["The gradients are for atoms at rest. Vzz is the tensor's principal value of largest size. A coupling is the size of eQVzz/h, for the isotope's tabulated quadrupole moment Q (Stone, IAEA, INDC(NDS)-0833, 2021). A site's number counts its element's sites in the structure's order.", "Spin–orbit coupling is left out, which can move the gradients at and beside Hf. In our tests it moved some heavy elements' by next to nothing, and Bi's in Bi₂Se₃ by over half.", "The gradient at Pd is what is left of large parts that cancel. In our repeats of gradients over 0.3 × 10²¹ V/m² that passed our other checks, our DFT code's and VASP's sizes differed by over a quarter at 3 of 36 sites of Pd and 12 of 55 of Pt."], "caution": "Some of these results are doubtful; see the notes after them.", "structure": {"cell": {"a": 3.184, "c": 6.872}, "sites": [["Hf", "1a", 0, 0, 0], ["Ti", "1a", 0, 0, 0.4853], ["Ti", "1b", 0.5, 0.5, 0.7303], ["Pd", "1b", 0.5, 0.5, 0.2563]], "relaxed_in": "r²SCAN", "starting_structure": "a calculated one from the Alexandria database"}, "values": {"sites": {"Hf": {"Vzz_1e21_V_per_m2": 2.31, "asymmetry": 0.0, "isotope": "177Hf", "quadrupole_coupling_size_MHz": 188, "highest_NQR_line_MHz": 40.4}, "Ti1": {"Vzz_1e21_V_per_m2": 0.78, "asymmetry": 0.0, "Vzz_axis": "along c", "isotope": "49Ti", "quadrupole_coupling_size_MHz": 4.68, "highest_NQR_line_MHz": 1.0}, "Ti2": {"Vzz_1e21_V_per_m2": 4.72, "asymmetry": 0.0, "Vzz_axis": "along c", "isotope": "49Ti", "quadrupole_coupling_size_MHz": 28.2, "highest_NQR_line_MHz": 6.03}, "Pd": {"Vzz_1e21_V_per_m2": -7.53, "asymmetry": 0.0, "isotope": "105Pd", "quadrupole_coupling_size_MHz": 120, "highest_NQR_line_MHz": 36.1}}}, "ground_state": {"method": "r²SCAN", "program": "our DFT code", "energy_above_hull_meV_per_atom": 55, "magnetic_order": "none"}, "notes_on_the_results": {"notes": ["At Hf and Pd, a coarser mesh of k-points may change the gradient by up to a quarter, or by 0.04 × 10²¹ V/m² where it is small."]}, "run_times": {"this_property": ["Our DFT code, r²SCAN single point with electric field gradients (4 atoms, 14,256 k-points): 27 s on 16 vCPUs (AMD EPYC).", "Our DFT code, r²SCAN single point with electric field gradients (4 atoms, 5,408 k-points): 36 s on 4 vCPUs (AMD EPYC).", "Together these used 9.6 vCPU-minutes."]}}